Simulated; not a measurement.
{"material": "amorphous Sc₀.₆Y₀.₄O₀.₉₁N₀.₃₉ on GaN", "family": "amorphous insulators on GaN and silicon carbide", "design": {"channel": "GaN", "host": "Sc", "guest": "Y", "share": 0.4, "nitrogen": 0.3}, "what": "one periodic stack of amorphous Sc₀.₆Y₀.₄O₀.₉₁N₀.₃₉ and GaN(0001), with two interfaces", "formula": "Ga120Sc30Y20H18N142O51", "method": "Quenched from the melt with the learned potential PET-MAD, and partly relaxed in r²SCAN with the channel's inner planes held. The barriers use this stack's line-up, HSE06 edges for the channel, and dielectric-dependent PBE0 edges for the vibrating glass. The channel is two mirrored halves, whose backs are capped with hydrogen and face each other across a gap.", "check_against_measurements": {"summary": "Barriers for holes were compared with 18 photoemission values from three groups, mostly of simple oxides on GaN. A change of insulator within one group's values was 0.63 eV off, against 1.03 eV for predicting no change, but among the metal oxides alone it was hardly better than predicting no change. Barriers for electrons failed the same check (1.6 eV off, no better than no change), and oxynitrides, the interface's own dipole and the other properties are unchecked.", "properties": {"barrier for holes": {"bar": "missed, with an error in a change of 0.63 eV, where 0.5 was allowed and predicting no change gives 1.03", "least_change_taken_as_resolved": "0.65 eV"}}, "failed": {"barrier for electrons": "an error in a change of 1.63 eV, against a bar of 0.50 and 1.60 for predicting no change"}}, "known_limit": "Against 12 measured cases on GaN and SiC, ten of this method's conduction edges were within about 0.8 eV, as often high as low. MgO's was about 3 eV too low, and that of an oxide of Al and Ti 1.5 eV too high. So a change in the barrier for electrons between insulators was no better than predicting none.", "caveats": ["By our own rule, a cell is partly crystallised if its cations' strongest Bragg peak is over half a perfect crystal's. Glassy ones have 0.15 to 0.4 of it, and some lie between.", "The hybrid's gaps of these glasses can miss those of real films by about 2 eV either way. Silica's is 9.9 eV against a measured 8.9 (Afanas'ev and Stesmans, 2000), and MgO's barriers on GaN are 2.3 eV for holes and 0.1 for electrons, against a measured 1.2 and 2.8 (Supardan and colleagues, 2019)."], "quench_ps": 13.8, "partly_crystallised": false, "strongest_bragg_peak_of_the_cations": 0.32, "barriers_ev": {"electrons": 0.947, "holes": -0.088}, "r2scan_gap_at_one_k_point_ev": 0.651, "largest_force_left_ev_angstrom": 0.104, "structure_from_learned_potential": {"lattice_angstrom": [[9.567, 5.524, 0.0], [-9.567, 5.524, 0.0], [0.0, 0.0, 47.567]], "sites_fractional": [["Ga", 0.9963, 0.4969, 0.5915], ["Ga", 0.1659, 0.8274, 0.591], ["Ga", 0.9967, 0.0003, 0.5905], ["Ga", 0.1668, 0.3331, 0.5878], ["Ga", 0.334, 0.6661, 0.5886], ["Ga", 0.3229, 0.1606, 0.5941], ["Ga", 0.5028, 0.4951, 0.5886], ["Ga", 0.6658, 0.8292, 0.5882], ["Ga", 0.4976, 0.9996, 0.5903], ["Ga", 0.6599, 0.3281, 0.5921], ["Ga", 0.8332, 0.664, 0.5809], ["Ga", 0.8368, 0.1663, 0.5938], ["N", 0.1628, 0.6615, 0.5768], ["N", 0.329, 0.9956, 0.5774], ["N", 0.1632, 0.1636, 0.576], ["N", 0.3372, 0.5011, 0.5758], ["N", 0.5, 0.834, 0.5761], ["N", 0.494, 0.3235, 0.5771], ["N", 0.6667, 0.664, 0.5743], ["N", 0.8315, 0.9999, 0.5765], ["N", 0.668, 0.1654, 0.578], ["N", 0.8278, 0.4937, 0.5764], ["N", 0.0015, 0.8327, 0.5769], ["N", 0.9972, 0.3328, 0.5768], ["Ga", 0.1659, 0.6659, 0.5355], ["Ga", 0.3333, 0.0004, 0.5362], ["Ga", 0.1674, 0.1663, 0.5355], ["Ga", 0.3337, 0.5001, 0.5349], ["Ga", 0.4998, 0.8341, 0.5351], ["Ga", 0.4988, 0.3306, 0.536], ["Ga", 0.6647, 0.6664, 0.5335], ["Ga", 0.8337, 0.0014, 0.5357], ["Ga", 0.6674, 0.1663, 0.5365], ["Ga", 0.8323, 0.4961, 0.5346], ["Ga", 0.003, 0.8362, 0.5346], ["Ga", 0.9989, 0.3325, 0.5358], ["N", 0.0, 0.5, 0.5218], ["N", 0.1667, 0.8333, 0.5218], ["N", 0.0, 0.0, 0.5218], ["N", 0.1667, 0.3333, 0.5218], ["N", 0.3333, 0.6667, 0.5218], ["N", 0.3333, 0.1667, 0.5218], ["N", 0.5, 0.5, 0.5218], ["N", 0.6667, 0.8333, 0.5218], ["N", 0.5, 0.0, 0.5218], ["N", 0.6667, 0.3333, 0.5218], ["N", 0.8333, 0.6667, 0.5218], ["N", 0.8333, 0.1667, 0.5218], ["Ga", 0.0, 0.5, 0.4807], ["Ga", 0.1667, 0.8333, 0.4807], ["Ga", 0.0, 0.0, 0.4807], ["Ga", 0.1667, 0.3333, 0.4807], ["Ga", 0.3333, 0.6667, 0.4807], ["Ga", 0.3333, 0.1667, 0.4807], ["Ga", 0.5, 0.5, 0.4807], ["Ga", 0.6667, 0.8333, 0.4807], ["Ga", 0.5, 0.0, 0.4807], ["Ga", 0.6667, 0.3333, 0.4807], ["Ga", 0.8333, 0.6667, 0.4807], ["Ga", 0.8333, 0.1667, 0.4807], ["N", 0.1667, 0.6667, 0.4672], ["N", 0.3333, 1.0, 0.4672], ["N", 0.1667, 0.1667, 0.4672], ["N", 0.3333, 0.5, 0.4672], ["N", 0.5, 0.8333, 0.4672], ["N", 0.5, 0.3333, 0.4672], ["N", 0.6667, 0.6667, 0.4672], ["N", 0.8333, 1.0, 0.4672], ["N", 0.6667, 0.1667, 0.4672], ["N", 0.8333, 0.5, 0.4672], ["N", 0.0, 0.8333, 0.4672], ["N", 1.0, 0.3333, 0.4672], ["Ga", 0.1667, 0.6667, 0.4261], ["Ga", 0.3333, 1.0, 0.4261], ["Ga", 0.1667, 0.1667, 0.4261], ["Ga", 0.3333, 0.5, 0.4261], ["Ga", 0.5, 0.8333, 0.4261], ["Ga", 0.5, 0.3333, 0.4261], ["Ga", 0.6667, 0.6667, 0.4261], ["Ga", 0.8333, 1.0, 0.4261], ["Ga", 0.6667, 0.1667, 0.4261], ["Ga", 0.8333, 0.5, 0.4261], ["Ga", 0.0, 0.8333, 0.4261], ["Ga", 1.0, 0.3333, 0.4261], ["N", 0.0, 0.5, 0.4126], ["N", 0.1667, 0.8333, 0.4126], ["N", 0.0, 0.0, 0.4126], ["N", 0.1667, 0.3333, 0.4126], ["N", 0.3333, 0.6667, 0.4126], ["N", 0.3333, 0.1667, 0.4126], ["N", 0.5, 0.5, 0.4126], ["N", 0.6667, 0.8333, 0.4126], ["N", 0.5, 0.0, 0.4126], ["N", 0.6667, 0.3333, 0.4126], ["N", 0.8333, 0.6667, 0.4126], ["N", 0.8333, 0.1667, 0.4126], ["Ga", 0.0, 0.5, 0.3715], ["Ga", 0.1667, 0.8333, 0.3715], ["Ga", 0.0, 0.0, 0.3715], ["Ga", 0.1667, 0.3333, 0.3715], ["Ga", 0.3333, 0.6667, 0.3715], ["Ga", 0.3333, 0.1667, 0.3715], ["Ga", 0.5, 0.5, 0.3715], ["Ga", 0.6667, 0.8333, 0.3715], ["Ga", 0.5, 0.0, 0.3715], ["Ga", 0.6667, 0.3333, 0.3715], ["Ga", 0.8333, 0.6667, 0.3715], ["Ga", 0.8333, 0.1667, 0.3715], ["N", 0.1667, 0.6667, 0.358], ["N", 0.3333, 1.0, 0.358], ["N", 0.1667, 0.1667, 0.358], ["N", 0.3333, 0.5, 0.358], ["N", 0.5, 0.8333, 0.358], ["N", 0.5, 0.3333, 0.358], ["N", 0.6667, 0.6667, 0.358], ["N", 0.8333, 1.0, 0.358], ["N", 0.6667, 0.1667, 0.358], ["N", 0.8333, 0.5, 0.358], ["N", 0.0, 0.8333, 0.358], ["N", 1.0, 0.3333, 0.358], ["H", 0.3333, 1.0, 0.3366], ["H", 0.1667, 0.1667, 0.3366], ["H", 0.3333, 0.5, 0.3366], ["H", 0.5, 0.8333, 0.3366], ["H", 0.6667, 0.6667, 0.3366], ["H", 0.6667, 0.1667, 0.3366], ["H", 0.8333, 0.5, 0.3366], ["H", 0.0, 0.8333, 0.3366], ["H", 1.0, 0.3333, 0.3366], ["Ga", 0.0044, 0.5033, 0.9997], ["Ga", 0.1729, 0.8422, 0.9997], ["Ga", 0.0046, 0.0022, 0.0077], ["Ga", 0.1723, 0.3396, 0.9999], ["Ga", 0.338, 0.6741, 0.9995], ["Ga", 0.3368, 0.1686, 0.0006], ["Ga", 0.5014, 0.5018, 0.9973], ["Ga", 0.6723, 0.8348, 0.9982], ["Ga", 0.5058, 0.0041, 0.0019], ["Ga", 0.67, 0.3349, 0.9976], ["Ga", 0.8355, 0.6678, 0.0078], ["Ga", 0.8414, 0.1701, 0.999], ["N", 0.1684, 0.6713, 0.0133], ["N", 0.3394, 0.0052, 0.0146], ["N", 0.1695, 0.1711, 0.014], ["N", 0.3396, 0.5051, 0.013], ["N", 0.5082, 0.8365, 0.014], ["N", 0.5048, 0.3386, 0.0126], ["N", 0.6668, 0.6658, 0.013], ["N", 0.8363, 0.0011, 0.014], ["N", 0.6757, 0.173, 0.0136], ["N", 0.8365, 0.501, 0.0133], ["N", 0.0011, 0.8343, 0.0157], ["N", 0.0048, 0.3376, 0.0136], ["Ga", 0.1672, 0.667, 0.0543], ["Ga", 0.3345, 0.0007, 0.055], ["Ga", 0.1691, 0.1695, 0.0556], ["Ga", 0.3347, 0.5013, 0.0541], ["Ga", 0.5006, 0.8335, 0.0546], ["Ga", 0.5015, 0.3349, 0.0538], ["Ga", 0.6639, 0.6662, 0.055], ["Ga", 0.8314, 0.0001, 0.0553], ["Ga", 0.6679, 0.1678, 0.0543], ["Ga", 0.8335, 0.4974, 0.0552], ["Ga", 0.0017, 0.8334, 0.0569], ["Ga", 0.0005, 0.3337, 0.0544], ["N", 0.0, 0.5, 0.0681], ["N", 0.1667, 0.8333, 0.0681], ["N", 0.0, 0.0, 0.0681], ["N", 0.1667, 0.3333, 0.0681], ["N", 0.3333, 0.6667, 0.0681], ["N", 0.3333, 0.1667, 0.0681], ["N", 0.5, 0.5, 0.0681], ["N", 0.6667, 0.8333, 0.0681], ["N", 0.5, 0.0, 0.0681], ["N", 0.6667, 0.3333, 0.0681], ["N", 0.8333, 0.6667, 0.0681], ["N", 0.8333, 0.1667, 0.0681], ["Ga", 0.0, 0.5, 0.1092], ["Ga", 0.1667, 0.8333, 0.1092], ["Ga", 0.0, 0.0, 0.1092], ["Ga", 0.1667, 0.3333, 0.1092], ["Ga", 0.3333, 0.6667, 0.1092], ["Ga", 0.3333, 0.1667, 0.1092], ["Ga", 0.5, 0.5, 0.1092], ["Ga", 0.6667, 0.8333, 0.1092], ["Ga", 0.5, 0.0, 0.1092], ["Ga", 0.6667, 0.3333, 0.1092], ["Ga", 0.8333, 0.6667, 0.1092], ["Ga", 0.8333, 0.1667, 0.1092], ["N", 0.1667, 0.6667, 0.1227], ["N", 0.3333, 1.0, 0.1227], ["N", 0.1667, 0.1667, 0.1227], ["N", 0.3333, 0.5, 0.1227], ["N", 0.5, 0.8333, 0.1227], ["N", 0.5, 0.3333, 0.1227], ["N", 0.6667, 0.6667, 0.1227], ["N", 0.8333, 1.0, 0.1227], ["N", 0.6667, 0.1667, 0.1227], ["N", 0.8333, 0.5, 0.1227], ["N", 0.0, 0.8333, 0.1227], ["N", 1.0, 0.3333, 0.1227], ["Ga", 0.1667, 0.6667, 0.1638], ["Ga", 0.3333, 1.0, 0.1638], ["Ga", 0.1667, 0.1667, 0.1638], ["Ga", 0.3333, 0.5, 0.1638], ["Ga", 0.5, 0.8333, 0.1638], ["Ga", 0.5, 0.3333, 0.1638], ["Ga", 0.6667, 0.6667, 0.1638], ["Ga", 0.8333, 1.0, 0.1638], ["Ga", 0.6667, 0.1667, 0.1638], ["Ga", 0.8333, 0.5, 0.1638], ["Ga", 0.0, 0.8333, 0.1638], ["Ga", 1.0, 0.3333, 0.1638], ["N", 0.0, 0.5, 0.1773], ["N", 0.1667, 0.8333, 0.1773], ["N", 0.0, 0.0, 0.1773], ["N", 0.1667, 0.3333, 0.1773], ["N", 0.3333, 0.6667, 0.1773], ["N", 0.3333, 0.1667, 0.1773], ["N", 0.5, 0.5, 0.1773], ["N", 0.6667, 0.8333, 0.1773], ["N", 0.5, 0.0, 0.1773], ["N", 0.6667, 0.3333, 0.1773], ["N", 0.8333, 0.6667, 0.1773], ["N", 0.8333, 0.1667, 0.1773], ["Ga", 0.0, 0.5, 0.2184], ["Ga", 0.1667, 0.8333, 0.2184], ["Ga", 0.0, 0.0, 0.2184], ["Ga", 0.1667, 0.3333, 0.2184], ["Ga", 0.3333, 0.6667, 0.2184], ["Ga", 0.3333, 0.1667, 0.2184], ["Ga", 0.5, 0.5, 0.2184], ["Ga", 0.6667, 0.8333, 0.2184], ["Ga", 0.5, 0.0, 0.2184], ["Ga", 0.6667, 0.3333, 0.2184], ["Ga", 0.8333, 0.6667, 0.2184], ["Ga", 0.8333, 0.1667, 0.2184], ["N", 0.1667, 0.6667, 0.2319], ["N", 0.3333, 1.0, 0.2319], ["N", 0.1667, 0.1667, 0.2319], ["N", 0.3333, 0.5, 0.2319], ["N", 0.5, 0.8333, 0.2319], ["N", 0.5, 0.3333, 0.2319], ["N", 0.6667, 0.6667, 0.2319], ["N", 0.8333, 1.0, 0.2319], ["N", 0.6667, 0.1667, 0.2319], ["N", 0.8333, 0.5, 0.2319], ["N", 0.0, 0.8333, 0.2319], ["N", 1.0, 0.3333, 0.2319], ["H", 0.3333, 1.0, 0.2533], ["H", 0.1667, 0.1667, 0.2533], ["H", 0.3333, 0.5, 0.2533], ["H", 0.5, 0.8333, 0.2533], ["H", 0.6667, 0.6667, 0.2533], ["H", 0.6667, 0.1667, 0.2533], ["H", 0.8333, 0.5, 0.2533], ["H", 0.0, 0.8333, 0.2533], ["H", 1.0, 0.3333, 0.2533], ["O", 0.9384, 0.4449, 0.6854], ["Y", 0.7595, 0.7487, 0.8313], ["O", 0.4773, 0.8462, 0.6817], ["Sc", 0.8194, 0.3195, 0.652], ["N", 0.6172, 0.1894, 0.8644], ["N", 0.6354, 0.0169, 0.9088], ["Y", 0.4751, 0.1727, 0.6572], ["Sc", 0.0239, 0.3535, 0.9386], ["N", 0.8503, 0.1695, 0.6344], ["Sc", 0.1276, 0.9577, 0.651], ["Y", 0.0515, 0.1865, 0.6541], ["N", 0.8633, 0.1674, 0.9594], ["Sc", 0.7797, 0.1776, 0.8812], ["Sc", 0.2354, 0.065, 0.7126], ["N", 0.3433, 0.6943, 0.9604], ["Y", 0.5563, 0.57, 0.7681], ["O", 0.4899, 0.9905, 0.6303], ["Sc", 0.8556, 0.9986, 0.9388], ["Y", 0.0672, 0.5839, 0.814], ["Sc", 0.4397, 0.7201, 0.8225], ["N", 0.5114, 0.5492, 0.6845], ["O", 0.473, 0.8709, 0.8563], ["O", 0.8441, 0.0898, 0.7791], ["Sc", 0.3692, 0.3931, 0.7085], ["O", 0.2424, 0.5906, 0.8486], ["Sc", 0.0443, 0.7312, 0.8787], ["O", 0.1016, 0.1019, 0.8], ["N", 0.3499, 0.0517, 0.8077], ["O", 0.959, 0.4964, 0.6293], ["Y", 0.4972, 0.3221, 0.9349], ["O", 0.6648, 0.8057, 0.6261], ["Y", 0.1588, 0.7071, 0.939], ["O", 0.3218, 0.1874, 0.9631], ["Sc", 0.7124, 0.0888, 0.7147], ["O", 0.4372, 0.2476, 0.7011], ["O", 0.7257, 0.2335, 0.7414], ["O", 0.3036, 0.9668, 0.6824], ["O", 0.2031, 0.7309, 0.7398], ["O", 0.203, 0.684, 0.6827], ["O", 0.8808, 0.0783, 0.7165], ["O", 0.7391, 0.2599, 0.8041], ["O", 0.0466, 0.9255, 0.7369], ["O", 0.0501, 0.058, 0.9237], ["O", 0.5025, 0.5113, 0.9566], ["O", 0.6091, 0.7371, 0.8], ["Y", 0.3378, 0.2279, 0.7839], ["Y", 0.0063, 0.7206, 0.7515], ["Sc", 0.6649, 0.8967, 0.7694], ["N", 0.2545, 0.8215, 0.897], ["Y", 0.9607, 0.1644, 0.8203], ["N", 0.1778, 0.5124, 0.9104], ["Y", 0.5635, 0.7363, 0.71], ["O", 0.8491, 0.3212, 0.9125], ["Sc", 0.5426, 0.2275, 0.7339], ["O", 0.5545, 0.9139, 0.7355], ["N", 0.5556, 0.3634, 0.764], ["O", 0.3875, 0.1255, 0.9113], ["O", 0.0456, 0.374, 0.8023], ["O", 0.9911, 0.9927, 0.629], ["O", 0.1828, 0.3682, 0.9615], ["O", 0.7914, 0.9679, 0.8473], ["Sc", 0.9131, 0.8926, 0.7003], ["Sc", 0.6912, 0.1681, 0.9432], ["O", 0.2772, 0.6549, 0.7929], ["O", 0.9114, 0.5056, 0.774], ["Sc", 0.8285, 0.4816, 0.9285], ["O", 0.6657, 0.1556, 0.68], ["N", 0.7135, 0.7663, 0.7463], ["O", 0.5753, 0.6892, 0.8551], ["O", 0.7956, 0.8732, 0.902], ["Sc", 0.4536, 0.0204, 0.8883], ["Y", 0.6661, 0.9691, 0.6506], ["Y", 0.7027, 0.6677, 0.6543], ["O", 0.7071, 0.5297, 0.8218], ["Y", 0.3594, 0.5082, 0.6477], ["N", 0.9547, 0.5303, 0.8595], ["N", 0.6784, 0.341, 0.9581], ["O", 0.995, 0.4997, 0.9599], ["Y", 0.985, 0.0204, 0.8789], ["N", 0.1502, 0.8722, 0.9628], ["O", 0.0628, 0.3522, 0.7471], ["Sc", 0.3307, 0.818, 0.6504], ["N", 0.6958, 0.8327, 0.9589], ["O", 0.1531, 0.7997, 0.6311], ["Y", 0.1204, 0.4915, 0.708], ["O", 0.9589, 0.6809, 0.9173], ["N", 0.1073, 0.7861, 0.7925], ["Sc", 0.6361, 0.8634, 0.8765], ["N", 0.9843, 0.2241, 0.8674], ["Sc", 0.2307, 0.4732, 0.7741], ["Sc", 0.334, 0.5346, 0.9393], ["Y", 0.0207, 0.1086, 0.7498], ["O", 0.6587, 0.3198, 0.6315], ["O", 0.5033, 0.8982, 0.7961], ["O", 0.3769, 0.027, 0.7415], ["Y", 0.5517, 0.0788, 0.8221], ["O", 0.2478, 0.2196, 0.7421], ["O", 0.3584, 0.4319, 0.7945], ["Sc", 0.2104, 0.0302, 0.9367], ["N", 0.6673, 0.4803, 0.9055], ["O", 0.5272, 0.0124, 0.9635], ["Y", 0.7153, 0.4251, 0.8622], ["O", 0.5316, 0.5086, 0.6264], ["N", 0.0948, 0.0564, 0.6855], ["N", 0.922, 0.741, 0.6748], ["Sc", 0.0749, 0.438, 0.8717], ["O", 0.3796, 0.5437, 0.7395], ["O", 0.2081, 0.3832, 0.6851], ["N", 0.2946, 0.1321, 0.6328], ["O", 0.3394, 0.6739, 0.6277], ["O", 0.7339, 0.8559, 0.6806], ["N", 0.0055, 0.8634, 0.8528], ["Sc", 0.3159, 0.8682, 0.7771], ["Sc", 0.5268, 0.8527, 0.9427], ["Sc", 0.1393, 0.9481, 0.817], ["O", 0.1824, 0.3467, 0.626], ["Sc", 0.8854, 0.3, 0.7696], ["O", 0.4919, 0.7014, 0.9107], ["Sc", 0.3521, 0.8632, 0.7114], ["Sc", 0.328, 0.6947, 0.884], ["Y", 0.6728, 0.6702, 0.9232], ["Sc", 0.7181, 0.4154, 0.7904], ["Sc", 0.0168, 0.6339, 0.6617]]}, "structure_after_r2scan": {"lattice_angstrom": [[9.567, 5.524, 0.0], [-9.567, 5.524, 0.0], [0.0, 0.0, 47.567]], "sites_fractional": [["Ga", 0.9956, 0.4954, 0.5907], ["Ga", 0.1662, 0.8268, 0.5906], ["Ga", 0.9975, 0.0018, 0.5905], ["Ga", 0.1648, 0.3298, 0.5888], ["Ga", 0.3332, 0.6648, 0.5886], ["Ga", 0.3252, 0.1594, 0.5931], ["Ga", 0.4998, 0.4933, 0.5887], ["Ga", 0.6656, 0.828, 0.5883], ["Ga", 0.498, 0.9982, 0.5901], ["Ga", 0.6593, 0.3272, 0.5918], ["Ga", 0.8332, 0.6637, 0.5815], ["Ga", 0.8358, 0.165, 0.5935], ["N", 0.1625, 0.6607, 0.5765], ["N", 0.3298, 0.9935, 0.5767], ["N", 0.1642, 0.1636, 0.5758], ["N", 0.3341, 0.4984, 0.576], ["N", 0.4997, 0.8322, 0.5759], ["N", 0.4949, 0.3245, 0.5766], ["N", 0.6656, 0.6621, 0.5745], ["N", 0.8312, 0.9985, 0.5764], ["N", 0.6674, 0.1649, 0.5777], ["N", 0.8275, 0.4934, 0.5761], ["N", 0.0015, 0.8329, 0.577], ["N", 0.9973, 0.3314, 0.5767], ["Ga", 0.166, 0.6659, 0.5355], ["Ga", 0.3335, 0.0001, 0.536], ["Ga", 0.1674, 0.1667, 0.5356], ["Ga", 0.3331, 0.4996, 0.5353], ["Ga", 0.4998, 0.834, 0.5353], ["Ga", 0.499, 0.3309, 0.536], ["Ga", 0.6647, 0.6662, 0.5338], ["Ga", 0.8337, 0.0014, 0.5358], ["Ga", 0.6673, 0.1662, 0.5365], ["Ga", 0.8322, 0.4963, 0.5347], ["Ga", 0.0029, 0.8362, 0.5349], ["Ga", 0.9991, 0.3323, 0.5359], ["N", 0.0, 0.5, 0.5218], ["N", 0.1667, 0.8333, 0.5218], ["N", 0.0, 0.0, 0.5218], ["N", 0.1667, 0.3333, 0.5218], ["N", 0.3333, 0.6667, 0.5218], ["N", 0.3333, 0.1667, 0.5218], ["N", 0.5, 0.5, 0.5218], ["N", 0.6667, 0.8333, 0.5218], ["N", 0.5, 0.0, 0.5218], ["N", 0.6667, 0.3333, 0.5218], ["N", 0.8333, 0.6667, 0.5218], ["N", 0.8333, 0.1667, 0.5218], ["Ga", 0.0, 0.5, 0.4807], ["Ga", 0.1667, 0.8333, 0.4807], ["Ga", 0.0, 0.0, 0.4807], ["Ga", 0.1667, 0.3333, 0.4807], ["Ga", 0.3333, 0.6667, 0.4807], ["Ga", 0.3333, 0.1667, 0.4807], ["Ga", 0.5, 0.5, 0.4807], ["Ga", 0.6667, 0.8333, 0.4807], ["Ga", 0.5, 0.0, 0.4807], ["Ga", 0.6667, 0.3333, 0.4807], ["Ga", 0.8333, 0.6667, 0.4807], ["Ga", 0.8333, 0.1667, 0.4807], ["N", 0.1667, 0.6667, 0.4672], ["N", 0.3333, 1.0, 0.4672], ["N", 0.1667, 0.1667, 0.4672], ["N", 0.3333, 0.5, 0.4672], ["N", 0.5, 0.8333, 0.4672], ["N", 0.5, 0.3333, 0.4672], ["N", 0.6667, 0.6667, 0.4672], ["N", 0.8333, 1.0, 0.4672], ["N", 0.6667, 0.1667, 0.4672], ["N", 0.8333, 0.5, 0.4672], ["N", 0.0, 0.8333, 0.4672], ["N", 1.0, 0.3333, 0.4672], ["Ga", 0.1667, 0.6667, 0.4261], ["Ga", 0.3333, 1.0, 0.4261], ["Ga", 0.1667, 0.1667, 0.4261], ["Ga", 0.3333, 0.5, 0.4261], ["Ga", 0.5, 0.8333, 0.4261], ["Ga", 0.5, 0.3333, 0.4261], ["Ga", 0.6667, 0.6667, 0.4261], ["Ga", 0.8333, 1.0, 0.4261], ["Ga", 0.6667, 0.1667, 0.4261], ["Ga", 0.8333, 0.5, 0.4261], ["Ga", 0.0, 0.8333, 0.4261], ["Ga", 1.0, 0.3333, 0.4261], ["N", 0.0, 0.5, 0.4126], ["N", 0.1667, 0.8333, 0.4126], ["N", 0.0, 0.0, 0.4126], ["N", 0.1667, 0.3333, 0.4126], ["N", 0.3333, 0.6667, 0.4126], ["N", 0.3333, 0.1667, 0.4126], ["N", 0.5, 0.5, 0.4126], ["N", 0.6667, 0.8333, 0.4126], ["N", 0.5, 0.0, 0.4126], ["N", 0.6667, 0.3333, 0.4126], ["N", 0.8333, 0.6667, 0.4126], ["N", 0.8333, 0.1667, 0.4126], ["Ga", 0.0, 0.5, 0.3715], ["Ga", 0.1667, 0.8333, 0.3715], ["Ga", 0.0, 0.0, 0.3715], ["Ga", 0.1667, 0.3333, 0.3715], ["Ga", 0.3333, 0.6667, 0.3715], ["Ga", 0.3333, 0.1667, 0.3715], ["Ga", 0.5, 0.5, 0.3715], ["Ga", 0.6667, 0.8333, 0.3715], ["Ga", 0.5, 0.0, 0.3715], ["Ga", 0.6667, 0.3333, 0.3715], ["Ga", 0.8333, 0.6667, 0.3715], ["Ga", 0.8333, 0.1667, 0.3715], ["N", 0.1667, 0.6667, 0.358], ["N", 0.3333, 1.0, 0.358], ["N", 0.1667, 0.1667, 0.358], ["N", 0.3333, 0.5, 0.358], ["N", 0.5, 0.8333, 0.358], ["N", 0.5, 0.3333, 0.358], ["N", 0.6667, 0.6667, 0.358], ["N", 0.8333, 1.0, 0.358], ["N", 0.6667, 0.1667, 0.358], ["N", 0.8333, 0.5, 0.358], ["N", 0.0, 0.8333, 0.358], ["N", 1.0, 0.3333, 0.358], ["H", 0.3333, 1.0, 0.3366], ["H", 0.1667, 0.1667, 0.3366], ["H", 0.3333, 0.5, 0.3366], ["H", 0.5, 0.8333, 0.3366], ["H", 0.6667, 0.6667, 0.3366], ["H", 0.6667, 0.1667, 0.3366], ["H", 0.8333, 0.5, 0.3366], ["H", 0.0, 0.8333, 0.3366], ["H", 1.0, 0.3333, 0.3366], ["Ga", 0.0015, 0.5036, 0.9994], ["Ga", 0.1697, 0.8432, 0.9993], ["Ga", 0.0036, 0.0017, 0.0066], ["Ga", 0.17, 0.34, 0.9994], ["Ga", 0.3348, 0.6748, 0.999], ["Ga", 0.3339, 0.1692, 0.0003], ["Ga", 0.499, 0.5024, 0.997], ["Ga", 0.6706, 0.8351, 0.9977], ["Ga", 0.5036, 0.0047, 0.0017], ["Ga", 0.6673, 0.3354, 0.9972], ["Ga", 0.8347, 0.6687, 0.0073], ["Ga", 0.8396, 0.1702, 0.9985], ["N", 0.1657, 0.6717, 0.0132], ["N", 0.3373, 0.006, 0.0143], ["N", 0.1673, 0.1718, 0.0139], ["N", 0.3374, 0.5059, 0.0128], ["N", 0.506, 0.8371, 0.0137], ["N", 0.5022, 0.3389, 0.0124], ["N", 0.6654, 0.6661, 0.0128], ["N", 0.8353, 0.0013, 0.0136], ["N", 0.6737, 0.1732, 0.0133], ["N", 0.8342, 0.501, 0.0133], ["N", 0.9996, 0.8346, 0.016], ["N", 0.0031, 0.3384, 0.0133], ["Ga", 0.1668, 0.6671, 0.054], ["Ga", 0.3342, 0.0008, 0.0547], ["Ga", 0.1685, 0.1694, 0.0553], ["Ga", 0.3343, 0.5013, 0.0538], ["Ga", 0.5004, 0.8335, 0.0542], ["Ga", 0.5011, 0.3348, 0.0536], ["Ga", 0.6637, 0.6662, 0.0547], ["Ga", 0.8316, 0.0002, 0.0549], ["Ga", 0.6678, 0.1679, 0.054], ["Ga", 0.8333, 0.4975, 0.0549], ["Ga", 0.0015, 0.8336, 0.0567], ["Ga", 0.0003, 0.3338, 0.0541], ["N", 0.0, 0.5, 0.0681], ["N", 0.1667, 0.8333, 0.0681], ["N", 0.0, 0.0, 0.0681], ["N", 0.1667, 0.3333, 0.0681], ["N", 0.3333, 0.6667, 0.0681], ["N", 0.3333, 0.1667, 0.0681], ["N", 0.5, 0.5, 0.0681], ["N", 0.6667, 0.8333, 0.0681], ["N", 0.5, 0.0, 0.0681], ["N", 0.6667, 0.3333, 0.0681], ["N", 0.8333, 0.6667, 0.0681], ["N", 0.8333, 0.1667, 0.0681], ["Ga", 0.0, 0.5, 0.1092], ["Ga", 0.1667, 0.8333, 0.1092], ["Ga", 0.0, 0.0, 0.1092], ["Ga", 0.1667, 0.3333, 0.1092], ["Ga", 0.3333, 0.6667, 0.1092], ["Ga", 0.3333, 0.1667, 0.1092], ["Ga", 0.5, 0.5, 0.1092], ["Ga", 0.6667, 0.8333, 0.1092], ["Ga", 0.5, 0.0, 0.1092], ["Ga", 0.6667, 0.3333, 0.1092], ["Ga", 0.8333, 0.6667, 0.1092], ["Ga", 0.8333, 0.1667, 0.1092], ["N", 0.1667, 0.6667, 0.1227], ["N", 0.3333, 1.0, 0.1227], ["N", 0.1667, 0.1667, 0.1227], ["N", 0.3333, 0.5, 0.1227], ["N", 0.5, 0.8333, 0.1227], ["N", 0.5, 0.3333, 0.1227], ["N", 0.6667, 0.6667, 0.1227], ["N", 0.8333, 1.0, 0.1227], ["N", 0.6667, 0.1667, 0.1227], ["N", 0.8333, 0.5, 0.1227], ["N", 0.0, 0.8333, 0.1227], ["N", 1.0, 0.3333, 0.1227], ["Ga", 0.1667, 0.6667, 0.1638], ["Ga", 0.3333, 1.0, 0.1638], ["Ga", 0.1667, 0.1667, 0.1638], ["Ga", 0.3333, 0.5, 0.1638], ["Ga", 0.5, 0.8333, 0.1638], ["Ga", 0.5, 0.3333, 0.1638], ["Ga", 0.6667, 0.6667, 0.1638], ["Ga", 0.8333, 1.0, 0.1638], ["Ga", 0.6667, 0.1667, 0.1638], ["Ga", 0.8333, 0.5, 0.1638], ["Ga", 0.0, 0.8333, 0.1638], ["Ga", 1.0, 0.3333, 0.1638], ["N", 0.0, 0.5, 0.1773], ["N", 0.1667, 0.8333, 0.1773], ["N", 0.0, 0.0, 0.1773], ["N", 0.1667, 0.3333, 0.1773], ["N", 0.3333, 0.6667, 0.1773], ["N", 0.3333, 0.1667, 0.1773], ["N", 0.5, 0.5, 0.1773], ["N", 0.6667, 0.8333, 0.1773], ["N", 0.5, 0.0, 0.1773], ["N", 0.6667, 0.3333, 0.1773], ["N", 0.8333, 0.6667, 0.1773], ["N", 0.8333, 0.1667, 0.1773], ["Ga", 0.0, 0.5, 0.2184], ["Ga", 0.1667, 0.8333, 0.2184], ["Ga", 0.0, 0.0, 0.2184], ["Ga", 0.1667, 0.3333, 0.2184], ["Ga", 0.3333, 0.6667, 0.2184], ["Ga", 0.3333, 0.1667, 0.2184], ["Ga", 0.5, 0.5, 0.2184], ["Ga", 0.6667, 0.8333, 0.2184], ["Ga", 0.5, 0.0, 0.2184], ["Ga", 0.6667, 0.3333, 0.2184], ["Ga", 0.8333, 0.6667, 0.2184], ["Ga", 0.8333, 0.1667, 0.2184], ["N", 0.1667, 0.6667, 0.2319], ["N", 0.3333, 1.0, 0.2319], ["N", 0.1667, 0.1667, 0.2319], ["N", 0.3333, 0.5, 0.2319], ["N", 0.5, 0.8333, 0.2319], ["N", 0.5, 0.3333, 0.2319], ["N", 0.6667, 0.6667, 0.2319], ["N", 0.8333, 1.0, 0.2319], ["N", 0.6667, 0.1667, 0.2319], ["N", 0.8333, 0.5, 0.2319], ["N", 0.0, 0.8333, 0.2319], ["N", 1.0, 0.3333, 0.2319], ["H", 0.3333, 1.0, 0.2533], ["H", 0.1667, 0.1667, 0.2533], ["H", 0.3333, 0.5, 0.2533], ["H", 0.5, 0.8333, 0.2533], ["H", 0.6667, 0.6667, 0.2533], ["H", 0.6667, 0.1667, 0.2533], ["H", 0.8333, 0.5, 0.2533], ["H", 0.0, 0.8333, 0.2533], ["H", 1.0, 0.3333, 0.2533], ["O", 0.939, 0.4425, 0.6841], ["Y", 0.7416, 0.7426, 0.8315], ["O", 0.4762, 0.8448, 0.6816], ["Sc", 0.8149, 0.3168, 0.6515], ["N", 0.6039, 0.1876, 0.8643], ["N", 0.6261, 0.0165, 0.9088], ["Y", 0.4761, 0.1739, 0.6583], ["Sc", 0.0165, 0.3549, 0.9388], ["N", 0.844, 0.1659, 0.6336], ["Sc", 0.1352, 0.9634, 0.6493], ["Y", 0.0381, 0.1829, 0.6572], ["N", 0.8567, 0.1665, 0.9589], ["Sc", 0.7681, 0.1778, 0.8808], ["Sc", 0.2279, 0.0578, 0.7128], ["N", 0.3346, 0.6947, 0.96], ["Y", 0.5402, 0.5646, 0.7693], ["O", 0.4921, 0.9856, 0.6297], ["Sc", 0.8479, 0.9987, 0.9377], ["Y", 0.0511, 0.5805, 0.8141], ["Sc", 0.4234, 0.7189, 0.8226], ["N", 0.5017, 0.5424, 0.6851], ["O", 0.4595, 0.8707, 0.8564], ["O", 0.831, 0.0876, 0.7756], ["Sc", 0.3591, 0.3878, 0.7096], ["O", 0.2264, 0.5897, 0.8485], ["Sc", 0.0306, 0.7279, 0.8786], ["O", 0.0826, 0.0964, 0.8001], ["N", 0.3316, 0.0452, 0.807], ["O", 0.9562, 0.4926, 0.6282], ["Y", 0.4887, 0.322, 0.9346], ["O", 0.6652, 0.8038, 0.6259], ["Y", 0.1484, 0.7081, 0.9388], ["O", 0.3137, 0.187, 0.963], ["Sc", 0.7054, 0.0878, 0.7135], ["O", 0.4287, 0.2418, 0.702], ["O", 0.7162, 0.2343, 0.7394], ["O", 0.3019, 0.9638, 0.6817], ["O", 0.1875, 0.7212, 0.7388], ["O", 0.203, 0.6815, 0.682], ["O", 0.8831, 0.0943, 0.7094], ["O", 0.7202, 0.248, 0.8028], ["O", 0.033, 0.9169, 0.7348], ["O", 0.041, 0.0564, 0.9222], ["O", 0.4961, 0.5114, 0.9565], ["O", 0.5905, 0.7321, 0.8005], ["Y", 0.3166, 0.2228, 0.7842], ["Y", 0.9911, 0.7137, 0.7512], ["Sc", 0.6495, 0.893, 0.7698], ["N", 0.2428, 0.8187, 0.8968], ["Y", 0.9404, 0.1604, 0.8186], ["N", 0.1696, 0.5097, 0.91], ["Y", 0.5581, 0.7317, 0.7103], ["O", 0.8423, 0.3194, 0.9124], ["Sc", 0.5288, 0.2198, 0.7353], ["O", 0.5483, 0.9121, 0.735], ["N", 0.5378, 0.3568, 0.7646], ["O", 0.3758, 0.1251, 0.9113], ["O", 0.0293, 0.372, 0.8016], ["O", 0.9975, 0.0011, 0.6287], ["O", 0.1768, 0.3683, 0.9612], ["O", 0.7767, 0.9621, 0.8464], ["Sc", 0.9112, 0.8789, 0.6977], ["Sc", 0.6845, 0.1678, 0.9429], ["O", 0.2615, 0.6529, 0.793], ["O", 0.8919, 0.5004, 0.7739], ["Sc", 0.8193, 0.4796, 0.9275], ["O", 0.6609, 0.1531, 0.6787], ["N", 0.7026, 0.7647, 0.7474], ["O", 0.5571, 0.6858, 0.8554], ["O", 0.7846, 0.8721, 0.9012], ["Sc", 0.4417, 0.0185, 0.8886], ["Y", 0.6649, 0.9645, 0.6511], ["Y", 0.6903, 0.6563, 0.6545], ["O", 0.6894, 0.5244, 0.8218], ["Y", 0.3463, 0.5015, 0.6487], ["N", 0.9386, 0.5263, 0.8598], ["N", 0.672, 0.3417, 0.9577], ["O", 0.9879, 0.5006, 0.9598], ["Y", 0.9728, 0.0185, 0.8773], ["N", 0.1384, 0.8723, 0.9629], ["O", 0.0496, 0.3489, 0.7465], ["Sc", 0.3312, 0.8184, 0.6502], ["N", 0.6904, 0.8322, 0.9584], ["O", 0.1529, 0.7985, 0.6303], ["Y", 0.1158, 0.493, 0.7086], ["O", 0.9469, 0.6801, 0.9175], ["N", 0.0906, 0.7814, 0.7917], ["Sc", 0.6236, 0.8622, 0.8763], ["N", 0.9691, 0.222, 0.8657], ["Sc", 0.214, 0.4704, 0.7743], ["Sc", 0.3271, 0.5351, 0.9391], ["Y", 0.0028, 0.1042, 0.7458], ["O", 0.6557, 0.3196, 0.6309], ["O", 0.4878, 0.8955, 0.7959], ["O", 0.3632, 0.0158, 0.7415], ["Y", 0.5324, 0.0726, 0.8223], ["O", 0.2314, 0.2105, 0.7417], ["O", 0.34, 0.4272, 0.7946], ["Sc", 0.2009, 0.0318, 0.9364], ["N", 0.6559, 0.4779, 0.9051], ["O", 0.5209, 0.0125, 0.9633], ["Y", 0.6993, 0.4219, 0.8621], ["O", 0.5182, 0.504, 0.6265], ["N", 0.0931, 0.049, 0.6844], ["N", 0.9116, 0.7272, 0.6727], ["Sc", 0.0604, 0.4348, 0.8716], ["O", 0.3675, 0.539, 0.7397], ["O", 0.1991, 0.3777, 0.6861], ["N", 0.3045, 0.1268, 0.6311], ["O", 0.3349, 0.6701, 0.6274], ["O", 0.7282, 0.8439, 0.6807], ["N", 0.9898, 0.8562, 0.8523], ["Sc", 0.3007, 0.8642, 0.7768], ["Sc", 0.5193, 0.8521, 0.9428], ["Sc", 0.1201, 0.942, 0.8162], ["O", 0.1727, 0.3356, 0.6271], ["Sc", 0.8706, 0.2988, 0.7684], ["O", 0.4821, 0.7011, 0.9108], ["Sc", 0.3444, 0.8564, 0.7111], ["Sc", 0.316, 0.6906, 0.884], ["Y", 0.6655, 0.67, 0.9228], ["Sc", 0.7003, 0.4073, 0.791], ["Sc", 0.0167, 0.6299, 0.6604]]}, "definitions": "The barrier for holes is the channel's valence edge less the insulator's, and that for electrons is the insulator's conduction edge less the channel's. By our own rule, the glass's valence edge passes over one filled level for every 20 anions, which in oxides usually puts it 0.2 to 0.7 eV under the highest, and with nitrogen can put it further. Its conduction edge passes over up to as many empty levels that are spread over fewer than ten atoms.", "run_times": ["r²SCAN and HSE06 on the channel's crystal (4 atoms): 11 s on 16 vCPUs (Intel Xeon).", "melt, quench and vibrations of the glass with PET-MAD, 6 runs (104 atoms): 1,626 to 2,167 s each on 4 vCPUs (AMD EPYC).", "r²SCAN relaxation of the glass in the DFT code, 6 runs (104 atoms): 159 to 746 s each on 16 vCPUs (Intel Xeon).", "levels of the glass in the DFT code, once with HSE06 and twice with dielectric-dependent PBE0, 6 runs (104 atoms): 358 to 598 s each on 16 vCPUs (Intel Xeon).", "melt and quench of the insulator on the channel with PET-MAD, 10 runs (291 atoms): 619 to 1,644 s each on 16 vCPUs (AMD EPYC, Intel Xeon).", "r²SCAN relaxation of the stack in the DFT code, 10 runs (381 atoms): 455 to 1,761 s each on 16 vCPUs (Intel Xeon)."]}